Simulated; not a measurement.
{"formula": "C4H2Cl2N4O2", "space_group": "C2/c", "property": "refractive index and optical absorption", "method": {"name": "r²SCAN+rVV10 by independent particles, moved to HSE06's gap, without excitons, local fields, phonons or spin–orbit coupling", "program": "dft", "known_error": "In our tests on three crystals of molecules or rare-gas atoms the refractive index was 6 to 9% too high, partly because their relaxed cells are denser than the measured ones."}, "notes": ["Local fields, which are strong in a molecule or a molecular ion, would lower the index most along its bonds, and can halve the birefringence, though they hardly changed a carbonate's.", "The onsets rest on HSE06's gap, which is too narrow in such crystals, and leave out excitons, which lower a real edge and so take back much of that error, or reverse it. In our two tests, that gap lay 0.3 and 0.4 eV above the measured edge of absorption.", "Coordinates of k are in the reciprocal axes of the conventional cell.", "The remaining notes are on the crystal's structure and ground state.", "In a crystal of molecules, the gap in r²SCAN+rVV10 was typically 35 to 45% narrower than by G₀W₀ in our tests."], "values": {"refractive_index_at_long_wavelengths": 1.86, "electronic_permittivity": 3.44, "refractive_index_at_589_nm": 1.93, "refractive_index_at_589_nm_by_polarisation": {"nearly perpendicular to the ab plane": 1.65, "along b": 1.99, "at 7° from a": 2.12}, "birefringence_at_long_wavelengths": 0.389, "birefringence_at_589_nm": 0.464, "abbe_number": 14, "onset_of_direct_absorption_at_1_per_μm_eV": 3.57, "onset_above_band_gap_eV": 0.07, "onset_of_direct_absorption_at_10_per_μm_eV": 3.6, "direct_absorption_at_589_nm_per_μm": 0, "efficiency_of_an_ideal_solar_cell_0.5_μm_thick_by_direct_absorption_percent": 1.0}, "structure": {"cell": {"a": 17.511, "b": 6.495, "c": 13.884, "beta": 115.71}, "sites": [["C", "8f", 0.1128, 0.4314, 0.1173], ["C", "8f", 0.1426, 0.3839, 0.6735], ["C", "8f", 0.1639, 0.3381, 0.0718], ["C", "8f", 0.2523, 0.3869, 0.6317], ["H", "8f", 0.0979, 0.0745, 0.0115], ["H", "8f", 0.1874, 0.1211, 0.9858], ["O", "8f", 0.0212, 0.4501, 0.3926], ["O", "8f", 0.022, 0.1569, 0.0758], ["N", "8f", 0.0335, 0.3415, 0.1002], ["N", "8f", 0.148, 0.1618, 0.0195], ["N", "8f", 0.2132, 0.2932, 0.6827], ["N", "8f", 0.2334, 0.4405, 0.0784], ["Cl", "8f", 0.0934, 0.2628, 0.7404], ["Cl", "8f", 0.1593, 0.238, 0.3646]], "relaxed_in": "r²SCAN+rVV10", "starting_structure": "a measured one from the Crystallography Open Database"}, "ground_state": {"method": "r²SCAN+rVV10", "program": "dft", "energy_above_hull_meV_per_atom": 369, "magnetic_order": "none"}, "notes_on_the_results": {"notes": ["Every transition is moved up by 0.82 eV, which makes the least direct gap 3.57 eV, as in HSE06. The band gap in HSE06 is 3.50 eV, and without phonons nothing is absorbed between the two.", "The transition across r²SCAN+rVV10's least direct gap, at a point near k = (0.62, 0.03, 0.12), is weak: its Kane energy 2|p|²/m is 0.53 eV, as a mean over polarisations. That is summed over the 2 transitions within about 0.03 eV of the lowest. The first transition at that point whose mean Kane energy is 1 eV or more lies 1.70 eV higher. But absorption is strong just above that gap, so the transition across the least direct gap doesn't describe the edge.", "The polarisations' onsets lie close together: their spread, from where one reaches 1 per μm to where all do, is 0.05 eV.", "Up to 11 eV, the mean ε₂, smoothed by 0.1 eV, has 5 peaks, of which the lowest in energy and the most prominent are 3.5 at 3.8 eV, 1.8 at 4.5 eV, 5.0 at 5.4 eV and 2.1 at 7.0 eV.", "The remaining notes are on the crystal's structure and ground state.", "Its volume ends 7% smaller than in the measured structure from which it began. The calculation leaves out thermal and zero-point expansion."]}, "run_times": {"this_property": ["HSE06 single point with band energies (56 atoms, 16 k-points, bands at 4 k-points): 53 s on 32 vCPUs (Intel Xeon).", "r²SCAN+rVV10 single point with independent-particle optics (56 atoms, 30 k-points, 285 bands, k·p interpolation between the k-points): 87 s on 16 vCPUs (Intel Xeon).", "r²SCAN+rVV10 single point with independent-particle optics (56 atoms, 30 k-points, 1 k-point for the optics, 85 empty bands): 54 s on 16 vCPUs (Intel Xeon).", "Together these used 66 vCPU-minutes."]}}